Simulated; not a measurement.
{"formula": "AgScPaS4", "space_group": "Imma", "property": "band gap", "method": {"name": "HSE06, without phonons or spin–orbit coupling", "program": "dft", "known_error": "We have no test on such magnets, and in our tests on four magnetic dioxides of actinides HSE06 missed the measured gap by 0.3 eV on average."}, "notes": ["Whether the gap is direct is judged in the zone of the magnetic cell, which is twice as large as the crystal's primitive cell and folds its bands.", "HSE06 with spin–orbit coupling isn't set up here for magnets.", "Spin–orbit coupling, which is left out, splits a partly filled f shell, and may change this gap markedly.", "The remaining notes are on the crystal's structure and ground state.", "Few compounds of Pa have been made, so a missing competing phase is likelier than usual.", "A partly filled 5f shell has several states in r²SCAN, and a calculation can end in one that is up to 0.1 eV per atom above the lowest, with another gap and another ranking of the magnetic orders.", "r²SCAN puts the filled 5f levels of protactinium too high and the empty ones too low, so the real gap may be much wider than r²SCAN's.", "The ground state's band edges weren't searched for again with spin–orbit coupling, so its gap with that may be too wide. The ground state's two gaps alone don't show whether spin–orbit coupling has inverted the bands.", "r²SCAN can choose the wrong magnetic order, or give one to a crystal that really has none."], "caution": "The crystal's structure or ground state is in some doubt; see the notes after the results.", "structure": {"cell": {"a": 7.572, "b": 8.148, "c": 10.929}, "sites": [["Ag", "4e", 0, 0.25, 0.6477], ["Sc", "4c", 0.25, 0.25, 0.25], ["Pa", "4a", 0, 0, 0], ["S", "8h", 0, 0.0309, 0.2481], ["S", "8i", 0.2419, 0.25, 0.0115]], "relaxed_in": "r²SCAN", "starting_structure": "a calculated one from the Alexandria database"}, "values": {"band_gap_eV": 1.51, "gap_type": "indirect, but nearly direct", "least_direct_gap_eV": 1.53, "band_gap_with_spin_orbit_eV": null}, "ground_state": {"method": "r²SCAN", "program": "dft", "energy_above_hull_meV_per_atom": 37, "band_gap_eV": 0.17, "band_gap_with_spin_orbit_eV": 0.06, "magnetic_order": "antiferromagnetic", "kind_of_order_is_decided_in_this_method": false}, "notes_on_the_results": {"notes": ["The remaining notes are on the crystal's structure and ground state.", "The ground state's moments on protactinium are the spins alone, without the orbital moments that spin–orbit coupling brings. The real moments on protactinium, and their order, may be quite different, or they may vanish.", "The magnetic order is undecided, since the lowest states are too close to rank with confidence."]}, "run_times": {"this_property": ["HSE06 single point with band energies, with its SCF unconverged (28 atoms, 18 k-points, bands at 6 k-points, spin-polarised): 7.5 min on 32 vCPUs (Intel Xeon).", "HSE06 single point with band energies, 2 runs (28 atoms, 18 k-points, bands at 6 k-points, spin-polarised): 16 to 22 min each on 32 vCPUs (Intel Xeon).", "PBEsol+U single point, 2 runs (28 atoms, 4 k-points, spin-polarised): 47 s to 8.6 min each on 4 vCPUs (Intel Xeon).", "PBEsol+U search for the lowest filling of the orbitals (28 atoms, 4 k-points, spin-polarised, light settings): 3.6 min on 4 vCPUs (Intel Xeon).", "Together these used 25 vCPU-hours."]}}